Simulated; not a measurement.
{"conductor": "Ag (fcc)", "boundary": "Σ75 (7-51)[11-2] symmetric tilt boundary", "disorientation_deg": 23.1, "series": ["The resistance of grain boundaries in Ag (fcc): symmetric tilt about [11-2]", "The resistance of the Σ75 (7-51)[11-2] symmetric tilt boundary in cubic conductors"], "method": "Landauer transmission at zero bias between two semi-infinite perfect crystals, from plane-wave PAW DFT in our DFT code, in r²SCAN, PBEsol and LAK (the meta-GGA of Lebeda, Aschebrock and Kümmel), all on one structure. The junction's potential comes from a slab of 119 atoms, with about 15 Å or more of each crystal, k-points that span 38 Å or more, a Gaussian smearing of 0.1 eV and no search for lower electronic states. Each crystal's potential comes from a bulk run of its own. The plane waves fade out smoothly around 420 eV in r²SCAN, 330 eV in PBEsol and 570 eV in LAK. The conductance per area, G, is averaged over the electrons' energies at 300 K, with the atoms at rest, and is summed over 3,271 inequivalent k-points in r²SCAN, which the program refined. With G₁ and G₂ the perfect crystals' ballistic conductances, the specific resistance is 1/G − (1/G₁ + 1/G₂)/2, a formula that takes the arriving electrons' directions to be randomised. 1 fΩ m² is 10⁻¹⁵ Ω m². In r²SCAN, PBEsol and LAK we left out the program's second self-consistent run, at 300 K and on refined k-points.", "structure_found_by": "The clean boundary is flat, ordered and at 0 K. 12,326 trials on interatomic potentials, ranked by the learned potential PET-MAD, proposed its forms. r²SCAN relaxed the best in a periodic bicrystal, whose boundaries are about 14 Å apart, and this is the lowest that ended soundly, or the simplest that ties with it. It was then set between two perfect crystals at r²SCAN's lattice, which were held at the offset of that bicrystal's grains, and r²SCAN relaxed the 26 Å between them again, in a slab with about 7 Å or more of each.", "tests": "On 15 ordered grain boundaries in 11 conductors, 25 Å of each crystal in the slab changed the resistance by at most 0.5%. Relaxing a region about 10 Å thicker around each of those boundaries changed its resistance by at most 2%. As a second code, SIESTA with TBtrans repeated 200 of our smaller ordered boundaries in PBEsol, on the same structures and by the same formula. Of those, 95 had a guest, and 183 were drawn at random. It gave no result on 2 more. Our DFT code's whole resistance differed from SIESTA's by a median 1.3%, and by at most 20%.", "lab_check": "This method missed its lab check. As a share of what measured polycrystals show for each boundary crossed, which is itself uncertain by up to twofold, the median resistance of clean coincidence boundaries was about 90% in Al, 20% in Cu and 20% in Ni. Against less certain measurements it was about 50% in Au and 80% in Mo. Aluminium's coherent twin resisted 9 times as much as in its one measurement, in each of two programs. Earlier studies by this method missed too, as real boundaries in bulk metals resisted more than the calculated ones.", "doubts": ["Some of these results are doubtful; see the notes after them."], "results": {"r²SCAN": {"specific_resistance_fOhm_m2": 0.0633, "conductance_per_fOhm_m2": 0.8507, "perfect_crystal's_ballistic_conductance_per_fOhm_m2": 0.899, "percent_of_channels_reflected": 5.38, "program's_estimate_of_the_k_sum's_error_in_the_conductance_percent": 0.2}, "PBEsol": {"specific_resistance_fOhm_m2": 0.0734, "conductance_per_fOhm_m2": 0.8407, "perfect_crystal's_ballistic_conductance_per_fOhm_m2": 0.896, "percent_of_channels_reflected": 6.17, "program's_estimate_of_the_k_sum's_error_in_the_conductance_percent": 0.2}, "LAK": {"specific_resistance_fOhm_m2": 0.0609, "conductance_per_fOhm_m2": 0.8529, "perfect_crystal's_ballistic_conductance_per_fOhm_m2": 0.9, "percent_of_channels_reflected": 5.2, "program's_estimate_of_the_k_sum's_error_in_the_conductance_percent": 0.2}}, "range_across_methods_as_percent_of_their_mean": 18.9, "resistivity_that_one_such_boundary_across_a_line_every_10_nm_would_add_uOhm_cm": {"r²SCAN": 0.633, "PBEsol": 0.734, "LAK": 0.609}, "copper_calculated_likewise": {"boundary": "Σ75 (7-51)[11-2] symmetric tilt boundary", "specific_resistance_fOhm_m2": {"r²SCAN": 0.0891, "PBEsol": 0.0888, "LAK": 0.0923}, "this_boundary's_over_that": {"r²SCAN": 0.71, "PBEsol": 0.83, "LAK": 0.66}}, "the_boundary": {"about": "In r²SCAN, for the clean boundary in the periodic bicrystal. A bond joins atoms within 3.5 Å. An atom is disturbed if its neighbours lie, as a root mean square, over a tenth of the shortest bond from their places in either grain.", "lattice_constants_A": [4.105, 4.105, 4.105], "energy_J_m2": 0.413, "excess_volume_A3_per_A2": 0.27, "repeat's_area_A2": 36.5, "the_boundary's_plane_is": "no mirror or glide plane", "disturbed_atoms_per_nm2": 38.4, "net_bonds_missing_per_nm2": 0.0, "shortest_distances_A": {"bicrystal": {"Ag–Ag": 2.72}, "bulk": {"Ag–Ag": 2.9}}}, "its_electrons": {"method": "r²SCAN", "percent_reflected_at_0.15_eV_below_the_Fermi_level_at_it_and_0.15_eV_above": [4.1, 5.3, 6.8], "least_and_most_Bader_charge_e": {"between_the_crystals": {"Ag": [-0.02, 0.01]}, "in_the_lower_crystal": {"Ag": 0.0}}}, "structure": {"repeat_in_the_plane_A": [[5.0276, 0.0, 0.0], [-2.5138, 7.2568, 0.0]], "lower_crystal": {"fills_the_heights_below_A": 1.019, "vectors_A": [[-5.0276, 0.0, 0.0], [-2.5138, -7.2568, 0.0], [1.6759, 2.3222, 0.474]], "atoms_A": [["Ag", -0.838, 6.064, 6.945]]}, "atoms_between_A": [["Ag", -0.835, 7.223, 1.255], ["Ag", 3.35, 2.293, 1.721], ["Ag", -0.004, 4.611, 2.21], ["Ag", 1.681, 6.931, 2.672], ["Ag", 0.835, 2.004, 3.139], ["Ag", 2.507, 4.318, 3.643], ["Ag", -0.828, 6.638, 4.099], ["Ag", 3.35, 1.716, 4.551], ["Ag", -0.014, 4.025, 5.081], ["Ag", 1.691, 6.344, 5.518], ["Ag", 0.841, 1.433, 5.958], ["Ag", 2.488, 3.734, 6.532], ["Ag", -0.816, 6.051, 6.942], ["Ag", 3.373, 1.154, 7.348], ["Ag", -0.049, 3.453, 8.001], ["Ag", 1.704, 5.769, 8.369], ["Ag", 0.899, 0.885, 8.727], ["Ag", 2.426, 3.203, 9.503], ["Ag", -0.805, 5.522, 9.808], ["Ag", 3.477, 0.651, 10.09], ["Ag", -0.145, 3.003, 11.047], ["Ag", 1.715, 5.339, 11.266], ["Ag", 1.042, 0.488, 11.456], ["Ag", 2.314, 2.883, 12.625], ["Ag", -0.791, 5.233, 12.728], ["Ag", 3.623, 0.418, 12.819], ["Ag", 1.132, 0.409, 14.183], ["Ag", 1.726, 5.203, 14.195], ["Ag", -0.22, 2.853, 14.208], ["Ag", 3.611, 0.427, 15.547], ["Ag", -0.792, 5.251, 15.661], ["Ag", 2.325, 2.903, 15.79], ["Ag", 1.025, 0.516, 16.91], ["Ag", 1.714, 5.374, 17.122], ["Ag", -0.13, 3.042, 17.364], ["Ag", 3.461, 0.7, 18.276], ["Ag", -0.805, 5.574, 18.577], ["Ag", 2.438, 3.257, 18.897], ["Ag", 0.889, 0.945, 19.64], ["Ag", 1.705, 5.832, 20.012], ["Ag", -0.041, 3.516, 20.391], ["Ag", 3.369, 1.217, 21.023], ["Ag", -0.816, 6.118, 21.437], ["Ag", 2.493, 3.8, 21.854], ["Ag", 0.841, 1.497, 22.417], ["Ag", 1.691, 6.411, 22.861], ["Ag", -0.01, 4.091, 23.301], ["Ag", 3.351, 1.781, 23.825], ["Ag", -0.828, 6.705, 24.279], ["Ag", 2.509, 4.384, 24.738], ["Ag", 0.836, 2.068, 25.238], ["Ag", 1.682, 6.996, 25.707], ["Ag", -0.003, 4.676, 26.17], ["Ag", 3.351, 2.357, 26.657], ["Ag", 1.68, 0.031, 27.123]], "upper_crystal": {"fills_the_heights_above_A": 27.36, "vectors_A": [[5.0276, 0.0, 0.0], [2.5138, 7.2568, 0.0], [-1.6759, -2.3222, 0.474]], "atoms_A": [["Ag", 3.352, 1.193, 20.96]]}}, "notes_on_the_results": {"doubts": ["Few or none of the search's random starts led straight to this form, so a lower one may well exist."]}, "run_times": ["r²SCAN relaxation between two leads, in our DFT code (85 atoms): 15 s on one H100.", "r²SCAN transmission in our DFT code (119 atoms): 348 s on one H100.", "PBEsol transmission in our DFT code (119 atoms): 299 s on one H100.", "LAK transmission in our DFT code (119 atoms): 441 s on one H100."]}